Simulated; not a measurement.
{"formula": "Mn3Zn11", "space_group": "Immm", "property": "relaxed structure and formation energy", "method": {"name": "r²SCAN", "program": "dft", "known_error": "On magnetic metals in our tests, it missed measured formation enthalpies by 0.08 eV per atom and volumes by 2% on average. Its competing phases and elements may have used any of our builds. Put on one zero, their energies agreed within 0.13 meV per atom in nine of ten, but about one magnetic run in fifty ended in another state."}, "notes": ["A learned potential took the relaxation's first steps, and DFT finished it. No distortion of lower symmetry was looked for, except any that an order of spins or orbitals brings, so the crystal may be unstable against one.", "The hull is built from a list of measured and predicted phases of these elements, in the same method. Most of those were relaxed by a learned potential and then loosely by DFT, which in a few left the potential's cell as it was.", "In our tests the cohesive energies of 22 transition metals missed by 0.4 eV per atom on average, and a compound carries its elements' errors in proportion.", "The states at the Fermi level are averaged over about 0.1 eV.", "A label such as Mn1 counts that element's sites, in the structure's order.", "The formation energy is relative to antiferromagnetic δ-Mn (lower in r²SCAN than its usual form) and hcp Zn.", "Our list of phases has no other structure of this formula, so none was compared.", "r²SCAN can give a metal moments that are too large, or that the real one lacks, and can choose the wrong order."], "caution": "Some of these results are doubtful; see the notes after them.", "values": {"formation_energy_eV_per_atom": -0.031, "energy_above_hull_meV_per_atom": 56, "cohesive_energy_eV_per_atom": 1.88, "band_gap_eV": 0.0, "states_at_fermi_level_per_eV_per_atom": 0.3, "unenhanced_sommerfeld_coefficient_mJ_per_K2_per_mol_of_atoms": 0.72, "density_g_per_cm3": 7.15, "volume_Å3_per_atom": 14.66, "magnetic_order": "antiferromagnetic", "kind_of_order_is_decided_in_this_method": false, "net_moment_μB_per_formula_unit": 0.0, "dimensions_of_bonding": 3, "is_polar": false, "nearest_neighbours_Å": {"Zn–Zn": 2.47, "Mn–Zn": 2.67, "Mn–Mn": 2.75}, "neighbours": {"Mn1": "2 Mn at 2.75 Å and 12 Zn (8 at 2.80 and 4 at 2.89 Å)", "Mn2": "10 Zn (6 at 2.67 and 4 at 2.72 Å) and 2 Mn at 2.75 Å", "Zn1": "4 Mn at 2.67 Å and 6 Zn (2 at 2.75 and 4 at 2.98 Å)", "Zn2": "8 Zn (2 at 2.48, 4 at 2.59 and 2 at 2.75 Å) and 2 Mn at 2.89 Å", "Zn3": "10 Zn at 2.56 to 3.15 Å and 2 Mn at 2.67 Å [distorted anticuboctahedron]", "Zn4": "7 Zn at 2.47 to 2.75 Å and 4 Mn (2 at 2.72 and 2 at 2.80 Å)"}, "lowest_mixture_of_other_formulas": [{"formula": "MnZn3", "space_group": "Pm-3m", "share_of_atoms": 0.857, "formation_energy_eV_per_atom": -0.101, "structure_is_from": "the Materials Project"}, {"formula": "Zn", "share_of_atoms": 0.143}], "energy_above_that_mixture_meV_per_atom": 56}, "structure": {"cell": {"a": 2.752, "b": 11.684, "c": 12.768}, "sites": [["Mn", "2a", 0, 0, 0], ["Mn", "4i", 0, 0, 0.3211], ["Zn", "2d", 0.5, 0, 0.5], ["Zn", "4h", 0, 0.2827, 0.5], ["Zn", "8l", 0, 0.3062, 0.1518], ["Zn", "8l", 0, 0.3945, 0.335]], "relaxed_in": "r²SCAN", "before_relaxation": {"source": "a calculated one from the Alexandria database", "space_group": "Immm", "cell": {"a": 2.723, "b": 11.947, "c": 12.868}, "sites": [["Mn", "2a", 0, 0, 0], ["Mn", "4i", 0, 0, 0.3183], ["Zn", "2d", 0.5, 0, 0.5], ["Zn", "4h", 0, 0.2949, 0.5], ["Zn", "8l", 0, 0.3159, 0.141], ["Zn", "8l", 0, 0.3943, 0.3308]]}}, "notes_on_the_results": {"notes": ["The relaxed crystal is itself among the listed phases, one from Alexandria.", "The magnetic order is undecided, since the lowest states are too close to rank with confidence."]}, "run_times": {"relaxation_and_ground_state": ["The learned potential PET-OMat, first guess at the structure, which DFT may not use (14 atoms): 16 s on 4 vCPUs (Intel Xeon).", "r²SCAN single point, 14 runs (spin-polarised): from 15 s (14 atoms, 40 k-points) to 2.3 min (28 atoms, 80 k-points, light settings) on 4 vCPUs, summing to 12 min.", "r²SCAN single point (28 atoms, 216 k-points, spin-polarised): 25 s on 16 vCPUs (AMD EPYC).", "r²SCAN relaxation (14 atoms, 225 k-points, spin-polarised, 7 steps): 27 s on 16 vCPUs (AMD EPYC).", "r²SCAN relaxation, 2 runs (14 atoms, spin-polarised): 59 s (432 k-points, 4 steps) and 74 s (225 k-points, 5 steps) on 4 vCPUs (Intel Xeon 6975P-C).", "r²SCAN relaxation, 2 runs (28 atoms, spin-polarised): 5 s (105 k-points, 6 steps) and 6 s (216 k-points, 5 steps) on one H100 GPU.", "r²SCAN single point with band energies (28 atoms, 216 k-points, bands at 113 k-points, spin-polarised): 5 s on one H100 GPU.", "Together these used 74 vCPU-minutes and 17 s of an H100."]}}